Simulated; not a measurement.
{"formula": "CaAg", "space_group": "Cmcm", "property": "shifts of the vibrations at Γ with pressure", "method": {"name": "harmonic modes at Γ, from force constants by perturbation theory in r²SCAN, in cells with 2% less and more volume, with the shape and atoms relaxed", "program": "The DFT code, with our own scripts for the modes and their slopes", "known_error": "In our only test on a metal, Sb, the slope was nearly twice the measured one, while in 14 insulators without moments, half of 62 measured slopes, all under 10 cm⁻¹ per GPa, were met within 0.4."}, "notes": ["A Grüneisen parameter is −d ln ν/d ln V, and a slope is that times the frequency over the bulk modulus, both at zero pressure and 0 K.", "In our tests, two codes' Grüneisen parameters differed by up to 0.15 for lines above 170 cm⁻¹, and mostly by up to 0.4 for those from 90 to 150, and none under 90 was compared. For a line near 90 cm⁻¹ that pressure softens fast, they were −5.9 and −4.4.", "In our tests on 20 non-magnetic metals in r²SCAN, 1.5 times the k-points along each axis changed the highest line's Grüneisen parameter by 3% or less in 18, and by 10 and 14% in the other two.", "The k-points can move a metal's low modes far: in our tests a denser mesh raised one by half in one metal, and made a large imaginary one real in another."], "caution": "Some of these results are doubtful; see the notes after them.", "values": {"highest_mode_slope_cm-1_per_GPa": 7.4, "highest_mode_gruneisen_parameter": 1.56, "least_gruneisen_parameter_of_modes_from_50_cm-1": 0.4, "modes": [{"frequency_cm-1": 78, "symmetry": "B1g", "allowed_in": "Raman", "gruneisen_parameter": 0.9, "slope_cm-1_per_GPa": 1.8, "kinetic_energy_and_motion": "Ag 98%"}, {"frequency_cm-1": 96, "symmetry": "Ag", "allowed_in": "Raman", "gruneisen_parameter": 0.7, "slope_cm-1_per_GPa": 1.8, "kinetic_energy_and_motion": "Ag 95%"}, {"frequency_cm-1": 106, "symmetry": "B3g", "allowed_in": "Raman", "gruneisen_parameter": 0.4, "slope_cm-1_per_GPa": 1.2, "kinetic_energy_and_motion": "Ag 82%, Ca 18%"}, {"frequency_cm-1": 129, "symmetry": "B1u", "allowed_in": "infrared", "gruneisen_parameter": 1.9, "slope_cm-1_per_GPa": 6.6, "kinetic_energy_and_motion": "Ca 73%, Ag 27%"}, {"frequency_cm-1": 134, "symmetry": "B2u", "allowed_in": "infrared", "gruneisen_parameter": 2.0, "slope_cm-1_per_GPa": 7.1, "kinetic_energy_and_motion": "Ca 73%, Ag 27%"}, {"frequency_cm-1": 138, "symmetry": "B3u", "allowed_in": "infrared", "gruneisen_parameter": 1.6, "slope_cm-1_per_GPa": 6.0, "kinetic_energy_and_motion": "Ca 73%, Ag 27%"}, {"frequency_cm-1": 145, "symmetry": "B1g", "allowed_in": "Raman", "gruneisen_parameter": 1.3, "slope_cm-1_per_GPa": 5.2, "kinetic_energy_and_motion": "Ca 98%"}, {"frequency_cm-1": 165, "symmetry": "B3g", "allowed_in": "Raman", "gruneisen_parameter": 1.7, "slope_cm-1_per_GPa": 7.5, "kinetic_energy_and_motion": "Ca 82%, Ag 18%"}, {"frequency_cm-1": 178, "symmetry": "Ag", "allowed_in": "Raman", "gruneisen_parameter": 1.56, "slope_cm-1_per_GPa": 7.4, "kinetic_energy_and_motion": "Ca 95%"}], "bulk_modulus_GPa": 37, "percent_change_of_axes_for_1_percent_of_volume": {"a": 0.56, "b": 0.29, "c": 0.15}}, "structure": {"cell": {"a": 4.103, "b": 11.287, "c": 4.63}, "sites": [["Ca", "4c", 0, 0.1416, 0.25], ["Ag", "4c", 0, 0.4267, 0.25]], "relaxed_in": "r²SCAN", "starting_structure": "a measured one from the Crystallography Open Database"}, "ground_state": {"method": "r²SCAN", "program": "dft", "energy_above_hull_meV_per_atom": 0, "magnetic_order": "none"}, "notes_on_the_results": {"notes": ["If it's really a metal, free electrons largely hide the infrared lines.", "A separate calculation of its harmonic spectrum, by frozen waves, found no imaginary mode at its own wavevectors."]}, "run_times": {"this_property": ["r²SCAN relaxation in a fixed cell, 8 runs (4 atoms, 1,944 k-points): from 6 s (1 step) to 27 s (3 steps) on 16 vCPUs, summing to 2.0 min.", "r²SCAN DFPT Γ-point phonons with their ground state, 3 runs (4 atoms, 1,920 k-points): 6.7 to 7.9 min each on 16 vCPUs (Intel Xeon), summing to 22 min.", "Together these used 6.4 vCPU-hours."]}}